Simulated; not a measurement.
{"formula": "Ba4Pu3MoO12", "space_group": "P-1", "property": "electric field gradients and quadrupole couplings", "method": {"name": "r²SCAN+U (U = 1 eV on Pu and 2.7 eV on Mo)", "program": "dft", "known_error": "In our tests on 74 crystals, none a known magnet or with a U, 83 quadrupole couplings lay typically 10% from the measured ones, but small ones can be far off, and in four salts with nearly degenerate d orbitals Fe's Mössbauer splittings were mostly 1.6 to 3 times too large."}, "notes": ["The gradients are for atoms at rest. Vzz is the tensor's principal value of largest size. A coupling is the size of eQVzz/h, for the isotope's tabulated quadrupole moment Q (Stone, IAEA, INDC(NDS)-0833, 2021). A site's number counts its element's sites in the structure's order.", "Spin–orbit coupling is left out, which can move the gradients at and beside Pu. In our tests it moved some heavy elements' by next to nothing, and Bi's in Bi₂Se₃ by over half.", "The gradients are those of the magnetic state, whose order, uneven filling of the orbitals or slight distortion can give a site a gradient or an asymmetry that the structure's symmetry forbids. Where it makes a site's atoms differ, the largest is given. An NQR line leaves out the hyperfine field of that order, which would split it.", "The remaining notes are on the crystal's structure and ground state.", "The gap in r²SCAN+U may be too narrow, but a U on Mo or W can also open a gap in a crystal that is really a metal.", "r²SCAN+U can choose the wrong magnetic order, or give one to a crystal that really has none.", "With a U, an order of the d orbitals can distort a crystal far more than it really does."], "caution": "Some of these results are doubtful; see the notes after them.", "structure": {"cell": {"a": 7.478, "b": 7.493, "c": 7.497, "alpha": 108.95, "beta": 110.04, "gamma": 109.35}, "sites": [["Ba", "1a", 0, 0, 0], ["Ba", "1e", 0.5, 0.5, 0], ["Ba", "1f", 0.5, 0, 0.5], ["Ba", "1g", 0, 0.5, 0.5], ["Pu", "1b", 0, 0, 0.5], ["Pu", "1c", 0, 0.5, 0], ["Pu", "1d", 0.5, 0, 0], ["Mo", "1h", 0.5, 0.5, 0.5], ["O", "2i", 0.0014, 0.2438, 0.7618], ["O", "2i", 0.2073, 0.7415, 0.9483], ["O", "2i", 0.2192, 0.2614, 0.4718], ["O", "2i", 0.299, 0.0442, 0.75], ["O", "2i", 0.2987, 0.5394, 0.2698], ["O", "2i", 0.4878, 0.2574, 0.2587]], "relaxed_in": "r²SCAN+U (U = 1 eV on Pu and 2.7 eV on Mo)", "starting_structure": "a calculated one from the Alexandria database"}, "values": {"sites": {"Ba1": {"Vzz_1e21_V_per_m2": 8.91, "asymmetry": 0.35, "isotope": "137Ba", "quadrupole_coupling_size_MHz": 50.9, "highest_NQR_line_MHz": 25.9}, "Ba2": {"Vzz_1e21_V_per_m2": 9.9, "asymmetry": 0.36, "isotope": "137Ba", "quadrupole_coupling_size_MHz": 56.5, "highest_NQR_line_MHz": 28.9}, "Ba3": {"Vzz_1e21_V_per_m2": 12.3, "asymmetry": 0.27, "isotope": "137Ba", "quadrupole_coupling_size_MHz": 69.9, "highest_NQR_line_MHz": 35.4}, "Ba4": {"Vzz_1e21_V_per_m2": 16.5, "asymmetry": 0.34, "isotope": "137Ba", "quadrupole_coupling_size_MHz": 93.9, "highest_NQR_line_MHz": 47.8}, "Pu1": {"Vzz_1e21_V_per_m2": null}, "Pu2": {"Vzz_1e21_V_per_m2": null}, "Pu3": {"Vzz_1e21_V_per_m2": null}, "Mo": {"Vzz_1e21_V_per_m2": -9.71, "asymmetry": 0.2, "isotope": "95Mo", "quadrupole_coupling_size_MHz": 5.16, "highest_NQR_line_MHz": 1.54}, "O1": {"Vzz_1e21_V_per_m2": -0.92, "asymmetry": 0.86, "Vzz_axis": "at 13° to its shortest bond (to Pu)", "isotope": "17O", "quadrupole_coupling_size_MHz": 0.567, "highest_NQR_line_MHz": 0.154}, "O2": {"Vzz_1e21_V_per_m2": 0.81, "asymmetry": 0.62, "Vzz_axis": "at 36° to its shortest bond (to Pu)", "isotope": "17O", "quadrupole_coupling_size_MHz": 0.5, "highest_NQR_line_MHz": 0.141}, "O3": {"Vzz_1e21_V_per_m2": 3.09, "asymmetry": 0.46, "Vzz_axis": "towards a neighbouring Mo", "isotope": "17O", "quadrupole_coupling_size_MHz": 1.91, "highest_NQR_line_MHz": 0.552}, "O4": {"Vzz_1e21_V_per_m2": 0.9, "asymmetry": 0.79, "Vzz_axis": "at 90° to its shortest bond (to Pu)", "isotope": "17O", "quadrupole_coupling_size_MHz": 0.555, "highest_NQR_line_MHz": 0.152}, "O5": {"Vzz_1e21_V_per_m2": -2.18, "asymmetry": 0.8, "Vzz_axis": "at 85° to its shortest bond (to Mo)", "isotope": "17O", "quadrupole_coupling_size_MHz": 1.35, "highest_NQR_line_MHz": 0.369}, "O6": {"Vzz_1e21_V_per_m2": -2.16, "asymmetry": 0.83, "Vzz_axis": "at 85° to its shortest bond (to Mo)", "isotope": "17O", "quadrupole_coupling_size_MHz": 1.34, "highest_NQR_line_MHz": 0.363}}}, "ground_state": {"method": "r²SCAN+U", "program": "dft", "energy_above_hull_meV_per_atom": 37, "magnetic_order": "antiferromagnetic"}, "notes_on_the_results": {"notes": ["In 10²¹ V/m², Vzz comes out as −27.8 (asymmetry 0.71) at Pu1, +24.8 (asymmetry 0.58) at Pu2 and −25.3 (asymmetry 0.92) at Pu3. That isn't given as a value, since the f shell may be partly filled, and this calculation can't be relied on for which of its orbitals are filled.", "By Löwdin's projections, O3's p orbital along the axis of Vzz holds 1.59 electrons, and the two across it 1.67 each on average; O5's p orbital along the axis of Vzz holds 1.69 electrons, and the two across it 1.63 each on average; O6's p orbital along the axis of Vzz holds 1.69 electrons, and the two across it 1.63 each on average. These counts move charge from anions to cations, so they compare only between sites with like neighbours, and to about 0.03 electron. In our tests an imbalance of under 0.2 electron followed the gradient poorly.", "Where the asymmetry is near 1, Vzz's sign and axis say little.", "The remaining notes are on the crystal's structure and ground state.", "The crystal's relaxation began in space group Im-3m with 20 atoms in the primitive cell, and didn't keep that symmetry.", "The ground state's moments on plutonium are the spins alone, without the orbital moments that spin–orbit coupling brings. The real moments on plutonium, and their order, may be quite different, or they may vanish.", "The electrons with a U may settle in several states, and this is the lowest that a search found in this cell."]}, "run_times": {"this_property": ["r²SCAN+U single point with electric field gradients (40 atoms, 75 k-points, spin-polarised): 3.5 min on 16 vCPUs (Intel Xeon).", "r²SCAN+U single point (40 atoms, 75 k-points, spin-polarised): 3.5 min on 16 vCPUs (Intel Xeon).", "Together these used 1.9 vCPU-hours."]}}